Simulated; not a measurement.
{"fragment": "SiHI2", "formula": "SiHI2", "covered_by": "Ru*, 16 in the cell, or 16.5 a nm²", "face": "CsCl-type RuSi(110)", "about": "Part of a network of reactions for the thermal atomic layer deposition of RuSi on itself. The slab was cut from the crystal at rev-vdW-DF2's lattice (a = 2.931 Å), and is 6.3 Å thick, with its lowest 50% of atoms held and Ru and Si outermost. In rev-vdW-DF2 it had the lowest surface energy of 8 endings of 5 low-index faces that aren't polar, each in its smallest cell, at chemical potentials midway between those of the film's equilibria with its two neighbouring solids. In rev-vdW-DF2's tests of this slab with Cl, CO and an adatom, a finer k-mesh than the energies' moved an energy of adsorption by up to 0.03 eV (1.5%), a wider cell (where the site was the same) by 0.02 eV (1.1%), and more held layers by 0.04 eV (2.2%), where the percentages are of those energies' mean size. The film is taken to be this form of the crystal, though it may grow in another, or be amorphous.", "method": "Plane-wave PAW DFT in our DFT code. rev-vdW-DF2 made the structures and vibrations, from starts that learned potentials proposed, and r²SCAN+rVV10, optB88-vdW and RPBE are single points on those structures. optB88-vdW is close kin to rev-vdW-DF2, so their agreement shows little. RPBE has no dispersion, so it binds large fragments too weakly, to the slab and to each other. A star marks what is adsorbed. Energies are electronic, with no zero-point energy unless they say so. PET-MAD ran with D3 dispersion. The slab is Ru32Si32, with its lowest 32 atoms held, in a cell of 0.97 nm² by 27.5 Å, with a dipole correction. Its k-mesh is 2×2 shifted for structures and 3×3 for energies, which are extrapolated from a Gaussian smearing of 0.2 eV. Each energy had a search for lower electronic states. rev-vdW-DF2's also tested for a magnet, and the other methods have spin only where it found one. But r²SCAN+rVV10, which favours magnets, was tried with spin on this layer in any case. In a bond or a structure the slab's atoms are marked (s) and the layer's (l), and z is from the slab's highest atom under the layer alone. Atoms count as bonded within 1.22 times the sum of their covalent radii plus 0.1 Å, and hollows of different stacking aren't told apart. Wavenumbers are with the slab held still, so by the reduced mass the stretch of a bond to one of its atoms is too low, by up to about half where that atom is much the lighter. The layer is held still too, so the stretch of a heavy atom's bond to one of its light atoms can be several times too low. The layer serves as the surface. Its atoms stay near their places in the lowest arrangement found in which all touch the slab, and none of the slab's moves by over about 1.8 Å. Each energy is taken against that layer alone. Whatever the equation names is added to the whole layer. Whether such a layer would form, or last at a process's temperature, isn't tested here.", "the_layer_alone_in_rev-vdW-DF2": {"copies_by_their_bonds": {"Ru to 2 Ru and 2 Si": 8, "Ru to 2 Ru": 8}, "contacts_of_bonding_length_between_copies": {"Ru–Ru": 44}}, "known_errors": ["Against 9 binding energies of H, O and small molecules on Ru, Rh and Ir, derived from measurements, the mean absolute error was 0.33 eV (29% of the mean size) in rev-vdW-DF2, 0.49 (43%) in r²SCAN+rVV10, 0.33 (29%) in optB88-vdW and 0.29 (25%) in RPBE. In rev-vdW-DF2, all of them were too strong. RPBE's error is mostly that of NH₃ and two alkanes, which it binds too weakly or not at all. In rev-vdW-DF2, 7 differences between them of over 0.2 eV (0.61 on average) were 25% off, and 100% had the right sign. So rev-vdW-DF2 missed our pass mark (0.2 eV and 25%, with differences under 50% off and 85% right in sign). Trends between faces are barely tested. No measured case had a halogen, a precursor or a large ligand, or was on Mo or a compound.", "That check is of clean faces. Among spectators only two values were checked, water's binding among O on Ru and CO's barrier to burning among O on Rh (with 0.44 of a layer, against the measured 0.5), and the mean absolute error was 0.18 eV (20% of the mean size) in rev-vdW-DF2, 0.33 (37%) in r²SCAN+rVV10, 0.18 (21%) in optB88-vdW and 0.27 (30%) in RPBE. These are too few for a pass.", "A lower arrangement may exist. A fragment that is no step's reactant has seldom had such a start.", "Of 161 random states and tops on covered faces, a search twice as long from another seed found one lower by over 0.1 eV for 29 (18%), by 1.12 eV at most, and only a higher one for 25. It found one for 1 of the 2 that had none.", "In 14 random cases with no spin in the narrower cells, VASP's r²SCAN+rVV10 gave the saddles' heights over their two ends within 0.008 eV of this program's on average (1.0% of their mean size), and 0.04 eV at worst."], "search": "The learned potential PET-MAD relaxed 112 starts, and then 64 changes to the lowest. Another learned potential relaxed the lowest again, with more starts. DFT relaxed 3 of the proposed structures.", "reaction": "2 HI(g) + SiH4(g) → SiHI2* + 2.5 H2(g)", "its_energy_eV": {"covered": {"rev-vdW-DF2": -3.27, "r²SCAN+rVV10": -3.65, "optB88-vdW": -3.18, "RPBE": -1.79, "range": "1.86 eV, 63% of their mean size (0.47 eV without RPBE)", "signs": "agree"}, "clean": {"rev-vdW-DF2": -3.5, "r²SCAN+rVV10": -3.64, "optB88-vdW": -3.44, "RPBE": -2.15}}, "rise_from_the_clean_face_eV": {"rev-vdW-DF2": 0.24, "r²SCAN+rVV10": -0.01, "optB88-vdW": 0.27, "RPBE": 0.37, "range": "0.38 eV, 171% of their mean size (0.28 eV without RPBE)", "signs": "too near zero to tell"}, "in_rev-vdW-DF2": {"bonded": "I to 3 Ru; I to 2 Ru", "bonded_on_the_clean_face": "I to 1 Ru (×2); Si to 1 Ru", "bonds_to_the_slab_Å": {"I1–Ru(l)": [2.67, 2.68, 3.17], "I4–Ru(l)": [2.63, 2.63]}, "own_bonds_Å": {"I1–Si2": 2.75, "Si2–H3": 1.53, "Si2–I4": 2.75}, "bader_charge_e": -0.04, "bader_charges_e": {"I1": -0.17, "Si2": 0.92, "H3": -0.66, "I4": -0.13}, "work_function_eV": {"the_layer_alone": 5.37, "with_it": 4.57}, "wavenumbers_cm-1": "33 37 66 82 96 110 132 198 203 528 572 1957", "structure_Å": "I1 0.00 0.00 4.43; Si2 -1.59 1.45 6.14; H3 -2.47 0.20 6.30; I4 -3.56 2.51 4.53; Ru(l) -1.09 -1.40 2.43; Ru(l) 1.50 -1.07 1.86; Ru(l) 0.95 1.48 2.43; Ru(l) -2.69 3.54 2.27; Ru(l) -4.24 1.35 2.28"}, "doubts": ["Some of these results are doubtful; see the notes after them."], "notes_on_the_results": {"doubts": ["SiHI2* had the program's warning on its electronic state: changed order, unconfirmed state.", "In rev-vdW-DF2 2 of 3 starts of SiHI2* didn't stay as they were. The lowest of those became SiH* + 2 I*, 3.52 eV below the given state, which may be short-lived.", "The layer alone has a moment in r²SCAN+rVV10 that differs from rev-vdW-DF2's by over 2 μB, so that energy may include the slab's own magnetism.", "The layer alone had the program's warning on its electronic state: lower energy magnetic state, saddle point, unconfirmed state."]}, "run_times": ["a search for a fragment's layers with the learned potential PET-MAD (84 atoms): 1,444 s on 16 vCPUs (AMD EPYC).", "anneals by molecular dynamics, and relaxations with a learned potential, and not DFT (80 atoms): 125 s on one shared H100.", "relaxations with a learned potential, and not DFT, 2 runs (80 to 84 atoms): 1 to 24 s each on one shared H100.", "rev-vdW-DF2 relaxation of a slab in our DFT code, 7 runs (80 to 84 atoms): 135 to 435 s each on 16 vCPUs (AMD EPYC, Intel Xeon).", "rev-vdW-DF2 single point on a slab in our DFT code, with a search for lower electronic states, 4 runs (80 to 84 atoms): 50 to 421 s each on 16 vCPUs (AMD EPYC, Intel Xeon).", "a search for a fragment's poses with the learned potential PET-MAD (84 atoms): 602 s on 16 vCPUs (Intel Xeon).", "r²SCAN+rVV10 single point on a slab in our DFT code, with a search for lower electronic states, 4 runs (80 to 84 atoms): 162 to 2,840 s each on 16 vCPUs (AMD EPYC, Intel Xeon).", "optB88-vdW single point on a slab in our DFT code, with a search for lower electronic states, 2 runs (80 to 84 atoms): 45 to 60 s each on 16 vCPUs (AMD EPYC).", "RPBE single point on a slab in our DFT code, with a search for lower electronic states, 2 runs (80 to 84 atoms): 41 to 59 s each on 16 vCPUs (AMD EPYC).", "rev-vdW-DF2 force constants of an adsorbate by finite differences in our DFT code (84 atoms): 682 s on 16 vCPUs (Intel Xeon)."]}